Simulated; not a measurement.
{"material": "amorphous SiO₂/largely crystalline HfO₂ with an oxide layer of 50% Bi and 50% La", "family": "dipole layers between amorphous silica and largely crystalline hafnia", "design": {"dopant": "La", "codopant": "Bi", "share": 50}, "added_cations_1e14_per_cm2": {"Bi": 3.63, "La": 3.63}, "method": "Learned potentials made this structure. NEP89 quenched the two films, and PET-MAD relaxed them, and then, with every mass set to 25 u, melted the middle of the stack at 5000 K, held it at 3200 K for 4.5 ps, cooled it to 1400 K in 9 ps and then to 100 K, and relaxed it. r²SCAN at 500 eV (PAW, Γ point, dipole correction) then relaxed it for up to 12 steps, towards 0.12 eV/Å. Atoms tagged 0 stayed where the potentials put them, and those tagged 2 moved as one body. The undoped stacks' and crystalline oxides' values were calculated beforehand in the DFT code, with the same PAW files. A threshold shift is the vacuum step of a blank, which is the same stack with a layer of HfO₂, less this stack's.", "check_against_measurements": "This method missed its check: for six elements, differences between mean shifts were 0.32 V off, where 0.25 was allowed and predicting no change gives 0.44. That supports a large change's direction, and not its size. The other quantities are unchecked. No measured shift was compared for Bi.", "limits": "There is no silicon channel, gate metal or fixed charge, and the layer was put at the interface by hand. The potentials have no explicit long-range electrostatics. PET-MAD's energies favour large dipoles more than r²SCAN's do, so it probably exaggerates differences between layers. The slab's free faces can set its gap. The melt's height is fixed by an assumed volume for each oxide, which the added thickness mostly repeats.", "note": "This is one small glass. Its step scatters from glass to glass by 0.6 to 1.2 V, depending on the layer, so only the mean of many is a prediction. A state's shares are as the DFT code divides it among the atoms, and another division would give other shares.", "zero_of_the_shifts": "The blank only adds HfO₂ to HfO₂, which should shift nothing, yet its vacuum step lies 0.26 ± 0.05 V from that of the stack with no layer, for an unknown cause. So the zero of these shifts is unsure by about that much, and those from the blank were mostly more negative than the measured ones.", "threshold_shift_of_all_cells_V": {"mean": -0.727, "standard_error": 0.077, "cells": 128, "mean_from_the_stack_with_no_layer": -0.463}, "r2SCAN": {"vacuum_step_hafnia_less_silica_eV": -0.537, "slab_gap_eV": 3.462, "highest_filled_state_shares": {"O": 0.95, "Si": 0.0, "Hf": 0.05, "Bi": 0.0, "La": 0.0}, "lowest_empty_state_shares": {"O": 0.44, "Si": 0.02, "Hf": 0.04, "Bi": 0.48, "La": 0.02}, "threshold_shift_V": -0.608, "largest_force_left_eV_per_angstrom": 0.067, "dopants": {"Bi": {"effective_coordination_number": 3.58, "oxygen_bond_angstrom": 2.18, "share_of_its_oxygens_on_Si": 0.36, "share_of_its_oxygens_on_Hf": 0.64}, "La": {"effective_coordination_number": 5.81, "oxygen_bond_angstrom": 2.465, "share_of_its_oxygens_on_Si": 0.18, "share_of_its_oxygens_on_Hf": 0.82}}, "Si_O_Si_bridges": 43, "oxygens_on_one_Si": 10, "O_O_bonds": 0}, "structure_from_the_learned_potentials": {"cell_angstrom": [10.5, 10.5, 30.0], "elements": "O O O O O O O O O Si O O Si Si O Si Si Si O O O O O O O Si O O O O O Si O O O O O O O O O O Si Si Si O Si O O O Si O O O Si Si O O Si Si Si O Si O Si Si O O Si O Si Si O Hf O O Hf Hf Hf O O Hf Hf O O O O Hf O O O O Hf Hf Hf Hf Hf O O O O Hf Hf O O O Hf O Hf O O O Hf Hf O O Hf O O Hf O Hf O O O Hf Hf O O O O O O Hf O O O O O O O O O O O Bi O O O La O O La La O O O Bi Bi O O La Bi O", "tags": "01101110110101000101001000100111001000011100110111111101000100000100111121112212122111121122111111222112222212221121222222121221111122122212111111111111111111111111", "positions_angstrom": [[2.528, 2.356, 7.994], [4.626, 7.603, 12.68], [9.016, 0.033, 10.829], [9.384, 2.866, 5.722], [3.405, 6.604, 16.507], [1.027, 3.723, 12.529], [10.44, 7.633, 13.608], [5.701, 1.542, 8.38], [5.107, 1.918, 10.913], [2.003, 8.232, 10.095], [9.777, 0.232, 5.991], [1.572, 7.241, 11.361], [1.121, 2.605, 8.768], [1.78, 0.056, 13.861], [4.651, 5.591, 5.452], [5.046, 5.304, 8.606], [5.757, 1.38, 6.767], [9.801, 9.396, 9.986], [10.267, 6.33, 7.807], [3.136, 0.407, 14.688], [6.161, 8.542, 8.109], [0.676, 4.146, 8.612], [5.965, 8.734, 10.709], [8.3, 8.687, 6.44], [2.06, 7.514, 8.592], [2.782, 2.344, 6.376], [4.817, 10.26, 12.422], [6.246, 7.569, 5.666], [6.214, 5.723, 7.574], [9.408, 7.965, 10.603], [0.924, 9.452, 10.096], [1.429, 7.635, 12.946], [2.756, 3.814, 5.688], [6.211, 10.37, 6.292], [9.55, 2.228, 11.962], [10.495, 1.789, 7.927], [9.468, 9.701, 8.446], [2.093, 6.323, 6.283], [4.251, 1.66, 6.154], [3.412, 8.871, 10.545], [1.179, 2.157, 10.31], [7.374, 6.791, 9.673], [6.706, 8.83, 6.612], [8.045, 3.649, 6.308], [4.622, 8.838, 11.644], [7.127, 1.114, 12.41], [3.29, 5.213, 6.27], [8.629, 7.893, 15.463], [0.577, 10.492, 14.936], [4.825, 6.627, 9.518], [5.475, 1.24, 12.346], [5.585, 4.012, 9.441], [7.573, 2.251, 10.118], [8.016, 6.346, 12.274], [1.117, 7.121, 7.321], [8.288, 1.383, 11.301], [1.428, 1.684, 5.727], [7.371, 4.934, 5.48], [9.78, 4.975, 8.573], [0.722, 2.286, 11.846], [6.162, 5.963, 5.969], [6.855, 2.518, 6.331], [9.676, 9.382, 6.875], [8.59, 4.231, 7.748], [10.389, 1.69, 6.295], [6.08, 7.703, 9.475], [3.717, 4.89, 7.801], [0.492, 8.458, 6.63], [8.533, 6.592, 10.782], [9.37, 5.327, 10.115], [5.994, 2.458, 9.674], [10.106, 7.367, 15.191], [3.537, 9.158, 24.548], [3.506, 2.48, 18.256], [9.119, 1.915, 19.488], [5.101, 5.496, 14.559], [1.788, 2.758, 24.118], [1.788, 8.007, 24.116], [0.334, 8.244, 18.309], [7.04, 6.718, 24.484], [2.288, 2.011, 16.579], [3.537, 5.343, 23.017], [5.288, 8.006, 24.116], [4.992, 8.507, 19.245], [5.122, 2.267, 19.469], [6.848, 5.881, 16.279], [7.343, 7.719, 20.015], [0.042, 0.093, 23.017], [1.76, 2.174, 19.409], [8.624, 4.385, 19.35], [0.036, 3.908, 24.541], [5.287, 9.473, 22.728], [0.023, 3.422, 19.522], [5.26, 10.484, 19.606], [5.433, 6.768, 20.236], [1.857, 0.069, 19.891], [3.686, 2.402, 15.094], [10.304, 7.604, 20.256], [0.039, 6.719, 24.484], [3.539, 1.468, 24.49], [1.789, 4.222, 22.726], [4.89, 5.23, 16.687], [1.746, 5.458, 16.717], [8.79, 9.477, 22.724], [1.79, 1.496, 22.536], [8.791, 6.748, 22.53], [8.788, 2.756, 24.111], [0.039, 9.16, 24.542], [8.653, 0.022, 19.821], [7.035, 3.906, 24.537], [5.285, 1.494, 22.53], [7.039, 1.467, 24.481], [8.74, 6.338, 20.231], [1.744, 6.672, 20.422], [5.288, 6.745, 22.532], [10.272, 5.683, 15.429], [5.286, 2.757, 24.111], [8.787, 4.225, 22.723], [8.794, 1.497, 22.528], [0.038, 5.342, 23.016], [1.791, 6.744, 22.533], [7.038, 0.09, 23.015], [6.962, 0.348, 20.915], [3.538, 3.909, 24.544], [3.59, 0.078, 20.883], [7.037, 5.342, 23.016], [3.538, 0.091, 23.022], [0.233, 5.079, 20.784], [2.063, 8.503, 19.685], [6.941, 10.471, 18.475], [3.576, 5.898, 20.779], [0.053, 10.473, 20.766], [1.791, 9.471, 22.724], [8.789, 8.009, 24.112], [9.204, 9.377, 18.286], [3.538, 6.717, 24.488], [0.038, 1.467, 24.488], [5.286, 4.223, 22.722], [5.538, 5.784, 18.535], [7.039, 9.158, 24.541], [6.915, 5.355, 20.953], [3.121, 4.414, 17.783], [2.778, 4.15, 14.885], [4.864, 3.04, 16.566], [3.829, 0.386, 18.178], [0.254, 1.342, 16.52], [1.472, 1.135, 12.684], [2.184, 6.552, 13.87], [2.029, 9.12, 13.161], [6.604, 7.242, 14.119], [5.523, 8.581, 15.884], [4.91, 2.203, 13.505], [7.159, 8.255, 17.553], [6.933, 2.962, 20.56], [9.941, 2.834, 15.099], [0.344, 3.991, 17.698], [1.352, 6.348, 18.445], [8.62, 4.843, 17.085], [9.762, 4.218, 13.635], [0.777, 7.765, 16.285], [9.077, 6.659, 18.115], [3.484, 9.057, 16.537], [3.628, 5.281, 13.121], [1.244, 10.076, 17.961]]}, "structure_after_r2SCAN": {"cell_angstrom": [10.5, 10.5, 30.0], "elements": "O O O O O O O O O Si O O Si Si O Si Si Si O O O O O O O Si O O O O O Si O O O O O O O O O O Si Si Si O Si O O O Si O O O Si Si O O Si Si Si O Si O Si Si O O Si O Si Si O Hf O O Hf Hf Hf O O Hf Hf O O O O Hf O O O O Hf Hf Hf Hf Hf O O O O Hf Hf O O O Hf O Hf O O O Hf Hf O O Hf O O Hf O Hf O O O Hf Hf O O O O O O Hf O O O O O O O O O O O Bi O O O La O O La La O O O Bi Bi O O La Bi O", "tags": "01101110110101000101001000100111001000011100110111111101000100000100111121112212122111121122111111222112222212221121222222121221111122122212111111111111111111111111", "positions_angstrom": [[2.528, 2.356, 7.994], [4.543, 7.62, 12.564], [9.016, 0.028, 10.817], [9.384, 2.866, 5.722], [3.452, 6.658, 16.291], [0.934, 3.883, 12.404], [10.424, 7.706, 13.417], [5.701, 1.542, 8.38], [5.109, 1.905, 10.873], [2.033, 8.289, 10.05], [9.777, 0.232, 5.991], [1.646, 7.274, 11.291], [1.121, 2.605, 8.768], [1.773, 0.131, 13.789], [4.651, 5.591, 5.452], [5.046, 5.304, 8.606], [5.757, 1.38, 6.767], [9.821, 9.409, 9.981], [10.267, 6.33, 7.807], [3.121, 0.409, 14.65], [6.161, 8.542, 8.109], [0.676, 4.146, 8.612], [5.997, 8.735, 10.7], [8.3, 8.687, 6.44], [2.06, 7.514, 8.592], [2.782, 2.344, 6.376], [4.827, 10.268, 12.388], [6.246, 7.569, 5.666], [6.214, 5.723, 7.574], [9.457, 7.964, 10.572], [0.942, 9.497, 10.065], [1.441, 7.726, 12.852], [2.756, 3.814, 5.688], [6.211, 10.37, 6.292], [9.564, 2.228, 11.933], [10.495, 1.789, 7.927], [9.468, 9.701, 8.446], [2.093, 6.323, 6.283], [4.251, 1.66, 6.154], [3.45, 8.958, 10.428], [1.194, 2.164, 10.303], [7.411, 6.81, 9.63], [6.706, 8.83, 6.612], [8.045, 3.649, 6.308], [4.613, 8.878, 11.57], [7.134, 1.122, 12.38], [3.29, 5.213, 6.27], [8.602, 7.96, 15.252], [0.5, 10.57, 14.768], [4.848, 6.624, 9.525], [5.484, 1.247, 12.308], [5.596, 4.017, 9.437], [7.588, 2.261, 10.099], [8.035, 6.359, 12.221], [1.117, 7.121, 7.321], [8.302, 1.388, 11.283], [1.428, 1.684, 5.727], [7.371, 4.934, 5.48], [9.78, 4.975, 8.573], [0.727, 2.387, 11.827], [6.162, 5.963, 5.969], [6.855, 2.518, 6.331], [9.676, 9.382, 6.875], [8.59, 4.231, 7.748], [10.389, 1.69, 6.295], [6.102, 7.7, 9.47], [3.717, 4.89, 7.801], [0.492, 8.458, 6.63], [8.564, 6.608, 10.742], [9.377, 5.319, 10.109], [6.01, 2.463, 9.664], [10.078, 7.434, 14.993], [3.58, 9.306, 24.291], [3.502, 2.579, 18.08], [9.134, 2.014, 19.218], [5.095, 5.473, 14.349], [1.831, 2.906, 23.861], [1.832, 8.155, 23.858], [0.369, 8.355, 18.076], [7.083, 6.865, 24.227], [2.227, 2.123, 16.419], [3.58, 5.49, 22.76], [5.331, 8.154, 23.859], [5.014, 8.621, 18.944], [5.146, 2.366, 19.26], [6.868, 5.91, 16.049], [7.382, 7.857, 19.774], [0.084, 0.241, 22.76], [1.763, 2.271, 19.212], [8.657, 4.483, 19.165], [0.079, 4.056, 24.284], [5.33, 9.621, 22.471], [0.044, 3.519, 19.315], [5.3, 10.606, 19.362], [5.462, 6.889, 19.978], [1.891, 0.162, 19.684], [3.617, 2.46, 14.949], [10.344, 7.716, 20.007], [0.082, 6.867, 24.227], [3.582, 1.616, 24.233], [1.832, 4.37, 22.469], [4.909, 5.277, 16.482], [1.771, 5.531, 16.471], [8.833, 9.625, 22.467], [1.833, 1.643, 22.279], [8.834, 6.896, 22.273], [8.831, 2.904, 23.854], [0.082, 9.308, 24.285], [8.682, 0.127, 19.572], [7.078, 4.054, 24.28], [5.328, 1.642, 22.273], [7.082, 1.615, 24.224], [8.772, 6.463, 19.99], [1.786, 6.772, 20.163], [5.331, 6.893, 22.275], [10.233, 5.753, 15.228], [5.329, 2.904, 23.854], [8.83, 4.373, 22.466], [8.837, 1.645, 22.271], [0.08, 5.49, 22.759], [1.834, 6.892, 22.276], [7.081, 0.238, 22.758], [6.995, 0.478, 20.662], [3.581, 4.057, 24.286], [3.635, 0.193, 20.643], [7.08, 5.49, 22.759], [3.581, 0.239, 22.764], [0.283, 5.197, 20.532], [2.102, 8.613, 19.455], [6.97, 10.58, 18.231], [3.62, 6.017, 20.536], [0.073, 10.593, 20.523], [1.834, 9.618, 22.467], [8.832, 8.157, 23.855], [9.253, 9.503, 18.03], [3.581, 6.865, 24.231], [0.081, 1.615, 24.23], [5.329, 4.371, 22.464], [5.579, 5.878, 18.303], [7.082, 9.306, 24.284], [6.938, 5.496, 20.699], [3.126, 4.501, 17.578], [2.724, 4.232, 14.735], [4.831, 3.086, 16.374], [3.847, 0.506, 17.967], [0.214, 1.393, 16.38], [1.586, 1.349, 12.715], [2.183, 6.672, 13.818], [1.987, 9.241, 12.989], [6.574, 7.275, 13.961], [5.565, 8.652, 15.668], [4.914, 2.226, 13.438], [7.209, 8.367, 17.326], [6.953, 3.064, 20.363], [9.936, 2.903, 14.958], [0.356, 4.113, 17.503], [1.408, 6.473, 18.188], [8.638, 4.901, 16.9], [9.632, 4.272, 13.508], [0.755, 7.859, 16.057], [9.098, 6.738, 17.89], [3.549, 9.091, 16.445], [3.55, 5.355, 12.979], [1.29, 10.178, 17.738]]}, "run_times": ["melt and quench of 2 cells with the learned potential PET-MAD, 64 runs (164 atoms): 2,328 to 7,603 s each on 4 vCPUs (AMD EPYC, Intel Xeon).", "r²SCAN relaxation, 128 runs (164 atoms): 131 to 1,027 s each on 16 vCPUs (AMD EPYC, Intel Xeon).", "HSE06 single point, 4 runs (164 atoms): 417 to 1,067 s each on 16 vCPUs (AMD EPYC, Intel Xeon)."]}